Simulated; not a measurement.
{"formula": "Ti2Ni9As", "space_group": "P4/mmm", "property": "plasma frequency and Fermi velocity", "method": {"name": "r²SCAN", "program": "The DFT code and BoltzTraP2 26.3.1", "known_error": "In our tests on 28 metals, its plasma frequencies missed the measured ones by 13% in the median and were mostly too high, most of all in the magnets Fe and FeSn, at 1.7 and 2.6 times the measured."}, "notes": ["BoltzTraP2 interpolated the bands from 355 irreducible k-points. The sums over the Fermi surface are at 300 K, without spin–orbit coupling. The plasma frequency is Drude's, unscreened. All electrons are taken to have one mean free path λ, which isn't calculated. Correlations that make electrons heavier are left out."], "structure": {"cell": {"a": 3.562, "c": 10.706}, "sites": [["Ti", "2g", 0, 0, 0.3339], ["Ni", "1c", 0.5, 0.5, 0], ["Ni", "2e", 0, 0.5, 0.5], ["Ni", "2h", 0.5, 0.5, 0.3321], ["Ni", "4i", 0, 0.5, 0.1663], ["As", "1a", 0, 0, 0]], "relaxed_in": "r²SCAN", "starting_structure": "a calculated one from the Alexandria database"}, "values": {"plasma_frequency_eV": 1.95, "rms_fermi_velocity_1e5_m_per_s": 2.16, "resistivity_times_mean_free_path_1e-16_ohm_m2": 29.4, "lowest_plasma_frequency_eV": 1.24, "highest_plasma_frequency_eV": 2.22, "resistivity_times_mean_free_path_along_best_axis_1e-16_ohm_m2": 22.9, "resistivity_times_mean_free_path_along_worst_axis_1e-16_ohm_m2": 68.3}, "ground_state": {"method": "r²SCAN", "program": "dft", "energy_above_hull_meV_per_atom": 26, "magnetic_order": "none"}, "notes_on_the_results": {"notes": ["The plasma frequency is 2.22 eV in the ab plane and 1.24 along c, with a root mean square of 1.95. On their own k-mesh, these sums have 0.35 states per eV and atom at the Fermi level.", "The resistivity times λ is 22.9 × 10⁻¹⁶ Ω m² in the ab plane and 68.3 along c, with a harmonic mean of 29.4."]}, "run_times": {"this_property": ["r²SCAN single point with band energies (12 atoms, 324 k-points, bands at 60 k-points): 22 s on 4 vCPUs (AMD EPYC).", "r²SCAN single point with band energies, 4 runs (12 atoms, 324 k-points): from 10 s (bands at 156 k-points) to 26 s (bands at 320 k-points) on 16 vCPUs (AMD EPYC), summing to 69 s.", "BoltzTraP2, band interpolation and Boltzmann transport, 3 runs (12 atoms, 9 bands): from 3 s (60 irreducible k-points) to 5 s (355 irreducible k-points) on 4 vCPUs (AMD EPYC), summing to 12 s.", "Together these used 21 vCPU-minutes."]}}